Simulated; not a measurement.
{"series": "on several surfaces: first Ti(OiPr)₄ binds at X–H and loses OiPr as iPrOH; and in this step H₂O replaces the grafted group's OiPr with OH, releasing iPrOH", "what_changes": "the surface", "about": "These values are gathered from the members' own records, and the series may have further members that aren't given here. A pair of members is compared in the methods that have both. The methods disagree on it if two put it in opposite orders, each by more than any stated margin, and it's otherwise too close to tell if one is within that margin. Signs are counted likewise. A percentage is null where the mean size is within the margin. Agreement between methods doesn't show that they're right.", "quantities": [{"quantity": "the barrier from the lowest earlier minimum on the surface to the saddle, in eV", "methods_and_checks": ["Plane-wave PAW DFT on slabs in the DFT code, with no zero-point terms. A learned potential proposed the structures, r²SCAN+rVV10 converged them, and any other method is a single point on those. This sort of step missed our check against measurements. Against 4 measured apparent activation energies, of silanes with silica's OH and of water with Al–CH₃, with zero-point terms added, r²SCAN+rVV10 was off by 0.27 eV on average (31% of their mean size), and too low in 2. On the same structures the error was 0.26 eV (30%) in HSE06-D3(BJ), 0.28 eV (33%) in rev-vdW-DF2, 0.48 eV (56%) in RPBE. Of 5 differences over 0.3 eV between those cases, r²SCAN+rVV10 had the right sign in 3, and was off by 0.45 eV (55%) on average. One reference was measured in supercritical CO₂, and one is our slope through two measured rates. No barrier of a metal precursor, or on a nitride, was checked. As a rough test of energies, one molecule's ligand exchanges in r²SCAN+rVV10 released this share of a whole cycle's measured heat, which includes the film's condensation: 72% for Al₂O₃. RPBE has no dispersion term, so can put a state that dispersion binds, as it does a large adsorbed molecule, far too high. The methods' agreement is therefore also counted without it."], "members": [{"member": "amorphous InGaZnO₄ with 6.9 OH per nm²", "note": "It lies at whichever site of one amorphous patch its own search chose, so a difference from another member can be that of their sites.", "r²SCAN+rVV10": 0.95, "HSE06-D3(BJ)": 0.98, "rev-vdW-DF2": 0.93, "RPBE": 0.77, "ωB97M-V": 1.04}, {"member": "amorphous Ta₂O₅ with 4.7 OH per nm²", "note": "Its own record lists a doubt. It counts from the gas bound at another site. Its largest rise ends at a product far above its lowest. It lies at whichever site of one amorphous patch its own search chose, so a difference from another member can be that of their sites.", "r²SCAN+rVV10": 0.92, "HSE06-D3(BJ)": 0.93, "rev-vdW-DF2": 0.8, "RPBE": 0.4, "ωB97M-V": 1.07}, {"member": "hydroxylated anatase TiO₂(001), with 4.7 terminal OH per nm²", "note": "Only a later part of the step has a saddle."}, {"member": "hydroxylated monoclinic HfO₂(-111), with 2.3 terminal OH and 2.3 bridging OH per nm²", "note": "Its own record lists a doubt. It counts from the gas bound at another site.", "r²SCAN+rVV10": 1.55, "HSE06-D3(BJ)": 1.64, "rev-vdW-DF2": 1.49, "RPBE": 1.66, "ωB97M-V": 1.68}], "agreement": {"margin": 0.03, "all methods but RPBE": {"on_each_member's_sign": {"agree": 3, "disagree": 0}, "on_each_pair's_order": {"agree": 2, "disagree": 0, "too_close_to_tell": 1}}, "all methods": {"on_each_member's_sign": {"agree": 3, "disagree": 0}, "on_each_pair's_order": {"agree": 2, "disagree": 0, "too_close_to_tell": 1}}, "HSE06-D3(BJ) against r²SCAN+rVV10": {"on_each_member's_sign": {"agree": 3, "disagree": 0}, "on_each_pair's_order": {"agree": 2, "disagree": 0, "too_close_to_tell": 1}, "mean_difference": 0.0433, "mean_absolute_difference_as_percent_of_the_mean_size": 3.8, "mean_absolute_difference_in_changes_between_members_as_percent_of_their_mean_size": 12.7}, "rev-vdW-DF2 against r²SCAN+rVV10": {"on_each_member's_sign": {"agree": 3, "disagree": 0}, "on_each_pair's_order": {"agree": 2, "disagree": 0, "too_close_to_tell": 1}, "mean_difference": -0.0667, "mean_absolute_difference_as_percent_of_the_mean_size": 5.8, "mean_absolute_difference_in_changes_between_members_as_percent_of_their_mean_size": 15.9}, "ωB97M-V against r²SCAN+rVV10": {"on_each_member's_sign": {"agree": 3, "disagree": 0}, "on_each_pair's_order": {"agree": 2, "disagree": 0, "too_close_to_tell": 1}, "mean_difference": 0.123, "mean_absolute_difference_as_percent_of_the_mean_size": 10.8, "mean_absolute_difference_in_changes_between_members_as_percent_of_their_mean_size": 9.5}, "RPBE against r²SCAN+rVV10": {"on_each_member's_sign": {"agree": 3, "disagree": 0}, "on_each_pair's_order": {"agree": 2, "disagree": 0, "too_close_to_tell": 1}, "mean_difference": -0.197, "mean_absolute_difference_as_percent_of_the_mean_size": 23.7, "mean_absolute_difference_in_changes_between_members_as_percent_of_their_mean_size": 100.0}}}, {"quantity": "the largest rise on the whole way from the reactants to the products, any desorption included, in eV", "methods_and_checks": ["Plane-wave PAW DFT on slabs in the DFT code, with no zero-point terms. A learned potential proposed the structures, r²SCAN+rVV10 converged them, and any other method is a single point on those. This sort of step missed our check against measurements. Against 4 measured apparent activation energies, of silanes with silica's OH and of water with Al–CH₃, with zero-point terms added, r²SCAN+rVV10 was off by 0.27 eV on average (31% of their mean size), and too low in 2. On the same structures the error was 0.26 eV (30%) in HSE06-D3(BJ), 0.28 eV (33%) in rev-vdW-DF2, 0.48 eV (56%) in RPBE. Of 5 differences over 0.3 eV between those cases, r²SCAN+rVV10 had the right sign in 3, and was off by 0.45 eV (55%) on average. One reference was measured in supercritical CO₂, and one is our slope through two measured rates. No barrier of a metal precursor, or on a nitride, was checked. As a rough test of energies, one molecule's ligand exchanges in r²SCAN+rVV10 released this share of a whole cycle's measured heat, which includes the film's condensation: 72% for Al₂O₃. RPBE has no dispersion term, so can put a state that dispersion binds, as it does a large adsorbed molecule, far too high. The methods' agreement is therefore also counted without it."], "members": [{"member": "amorphous InGaZnO₄ with 6.9 OH per nm²", "note": "It lies at whichever site of one amorphous patch its own search chose, so a difference from another member can be that of their sites.", "r²SCAN+rVV10": 1.13, "HSE06-D3(BJ)": 1.06, "rev-vdW-DF2": 1.04, "RPBE": 0.77, "ωB97M-V": 1.07}, {"member": "amorphous Ta₂O₅ with 4.7 OH per nm²", "note": "Its own record lists a doubt. It counts from the gas bound at another site. Its largest rise ends at a product far above its lowest. It lies at whichever site of one amorphous patch its own search chose, so a difference from another member can be that of their sites.", "r²SCAN+rVV10": 1.79, "HSE06-D3(BJ)": 1.7, "rev-vdW-DF2": 1.57, "RPBE": 0.4, "ωB97M-V": 1.86}, {"member": "hydroxylated anatase TiO₂(001), with 4.7 terminal OH per nm²", "note": "Only a later part of the step has a saddle."}, {"member": "hydroxylated monoclinic HfO₂(-111), with 2.3 terminal OH and 2.3 bridging OH per nm²", "note": "Its own record lists a doubt. It counts from the gas bound at another site.", "r²SCAN+rVV10": 1.55, "HSE06-D3(BJ)": 1.64, "rev-vdW-DF2": 1.49, "RPBE": 1.66, "ωB97M-V": 1.68}], "agreement": {"margin": 0.03, "all methods but RPBE": {"on_each_member's_sign": {"agree": 3, "disagree": 0}, "on_each_pair's_order": {"agree": 3, "disagree": 0}}, "all methods": {"on_each_member's_sign": {"agree": 3, "disagree": 0}, "on_each_pair's_order": {"agree": 1, "disagree": 2}}, "HSE06-D3(BJ) against r²SCAN+rVV10": {"on_each_member's_sign": {"agree": 3, "disagree": 0}, "on_each_pair's_order": {"agree": 3, "disagree": 0}, "mean_difference": -0.0233, "mean_absolute_difference_as_percent_of_the_mean_size": 5.6, "mean_absolute_difference_in_changes_between_members_as_percent_of_their_mean_size": 27.3}, "rev-vdW-DF2 against r²SCAN+rVV10": {"on_each_member's_sign": {"agree": 3, "disagree": 0}, "on_each_pair's_order": {"agree": 3, "disagree": 0}, "mean_difference": -0.123, "mean_absolute_difference_as_percent_of_the_mean_size": 8.3, "mean_absolute_difference_in_changes_between_members_as_percent_of_their_mean_size": 24.2}, "ωB97M-V against r²SCAN+rVV10": {"on_each_member's_sign": {"agree": 3, "disagree": 0}, "on_each_pair's_order": {"agree": 3, "disagree": 0}, "mean_difference": 0.0467, "mean_absolute_difference_as_percent_of_the_mean_size": 5.8, "mean_absolute_difference_in_changes_between_members_as_percent_of_their_mean_size": 28.8}, "RPBE against r²SCAN+rVV10": {"on_each_member's_sign": {"agree": 3, "disagree": 0}, "on_each_pair's_order": {"agree": 1, "disagree": 2}, "mean_difference": -0.547, "mean_absolute_difference_as_percent_of_the_mean_size": 41.6, "mean_absolute_difference_in_changes_between_members_as_percent_of_their_mean_size": 227.3}}}, {"quantity": "the saddle's energy from the gas, in eV", "methods_and_checks": ["Plane-wave PAW DFT on slabs in the DFT code, with no zero-point terms. A learned potential proposed the structures, r²SCAN+rVV10 converged them, and any other method is a single point on those. This sort of step missed our check against measurements. Against 4 measured apparent activation energies, of silanes with silica's OH and of water with Al–CH₃, with zero-point terms added, r²SCAN+rVV10 was off by 0.27 eV on average (31% of their mean size), and too low in 2. On the same structures the error was 0.26 eV (30%) in HSE06-D3(BJ), 0.28 eV (33%) in rev-vdW-DF2, 0.48 eV (56%) in RPBE. Of 5 differences over 0.3 eV between those cases, r²SCAN+rVV10 had the right sign in 3, and was off by 0.45 eV (55%) on average. One reference was measured in supercritical CO₂, and one is our slope through two measured rates. No barrier of a metal precursor, or on a nitride, was checked. As a rough test of energies, one molecule's ligand exchanges in r²SCAN+rVV10 released this share of a whole cycle's measured heat, which includes the film's condensation: 72% for Al₂O₃. RPBE has no dispersion term, so can put a state that dispersion binds, as it does a large adsorbed molecule, far too high. The methods' agreement is therefore also counted without it."], "members": [{"member": "amorphous InGaZnO₄ with 6.9 OH per nm²", "note": "It lies at whichever site of one amorphous patch its own search chose, so a difference from another member can be that of their sites.", "r²SCAN+rVV10": -0.04, "HSE06-D3(BJ)": 0.02, "rev-vdW-DF2": -0.04, "RPBE": 0.19, "ωB97M-V": 0.11}, {"member": "amorphous Ta₂O₅ with 4.7 OH per nm²", "note": "Its own record lists a doubt. Its largest rise ends at a product far above its lowest. It lies at whichever site of one amorphous patch its own search chose, so a difference from another member can be that of their sites.", "r²SCAN+rVV10": 0.18, "HSE06-D3(BJ)": 0.29, "rev-vdW-DF2": 0.19, "RPBE": 0.21, "ωB97M-V": 0.35}, {"member": "hydroxylated anatase TiO₂(001), with 4.7 terminal OH per nm²", "note": "Only a later part of the step has a saddle."}, {"member": "hydroxylated monoclinic HfO₂(-111), with 2.3 terminal OH and 2.3 bridging OH per nm²", "note": "Its own record lists a doubt.", "r²SCAN+rVV10": 0.24, "HSE06-D3(BJ)": 0.43, "rev-vdW-DF2": 0.36, "RPBE": 1.09, "ωB97M-V": 0.4}], "agreement": {"margin": 0.03, "all methods but RPBE": {"on_each_member's_sign": {"agree": 2, "disagree": 1}, "on_each_pair's_order": {"agree": 3, "disagree": 0}}, "all methods": {"on_each_member's_sign": {"agree": 2, "disagree": 1}, "on_each_pair's_order": {"agree": 2, "disagree": 0, "too_close_to_tell": 1}}, "HSE06-D3(BJ) against r²SCAN+rVV10": {"on_each_member's_sign": {"agree": 2, "disagree": 0, "too_close_to_tell": 1}, "on_each_pair's_order": {"agree": 3, "disagree": 0}, "mean_difference": 0.12, "mean_absolute_difference_as_percent_of_the_mean_size": 78.3, "mean_absolute_difference_in_changes_between_members_as_percent_of_their_mean_size": 46.4}, "rev-vdW-DF2 against r²SCAN+rVV10": {"on_each_member's_sign": {"agree": 3, "disagree": 0}, "on_each_pair's_order": {"agree": 3, "disagree": 0}, "mean_difference": 0.0433, "mean_absolute_difference_as_percent_of_the_mean_size": 28.3, "mean_absolute_difference_in_changes_between_members_as_percent_of_their_mean_size": 42.9}, "ωB97M-V against r²SCAN+rVV10": {"on_each_member's_sign": {"agree": 2, "disagree": 1}, "on_each_pair's_order": {"agree": 3, "disagree": 0}, "mean_difference": 0.16, "mean_absolute_difference_as_percent_of_the_mean_size": 104.3, "mean_absolute_difference_in_changes_between_members_as_percent_of_their_mean_size": 7.1}, "RPBE against r²SCAN+rVV10": {"on_each_member's_sign": {"agree": 2, "disagree": 1}, "on_each_pair's_order": {"agree": 2, "disagree": 0, "too_close_to_tell": 1}, "mean_difference": 0.37, "mean_absolute_difference_as_percent_of_the_mean_size": 241.3, "mean_absolute_difference_in_changes_between_members_as_percent_of_their_mean_size": 292.9}}}, {"quantity": "the adsorption energy, in eV", "methods_and_checks": ["Plane-wave PAW DFT on slabs in the DFT code, with no zero-point terms. A learned potential proposed the structures, r²SCAN+rVV10 converged them, and any other method is a single point on those. This sort of step missed our check against measurements. Against 4 measured apparent activation energies, of silanes with silica's OH and of water with Al–CH₃, with zero-point terms added, r²SCAN+rVV10 was off by 0.27 eV on average (31% of their mean size), and too low in 2. On the same structures the error was 0.26 eV (30%) in HSE06-D3(BJ), 0.28 eV (33%) in rev-vdW-DF2, 0.48 eV (56%) in RPBE. Of 5 differences over 0.3 eV between those cases, r²SCAN+rVV10 had the right sign in 3, and was off by 0.45 eV (55%) on average. One reference was measured in supercritical CO₂, and one is our slope through two measured rates. No barrier of a metal precursor, or on a nitride, was checked. As a rough test of energies, one molecule's ligand exchanges in r²SCAN+rVV10 released this share of a whole cycle's measured heat, which includes the film's condensation: 72% for Al₂O₃. RPBE has no dispersion term, so can put a state that dispersion binds, as it does a large adsorbed molecule, far too high. The methods' agreement is therefore also counted without it."], "members": [{"member": "amorphous InGaZnO₄ with 6.9 OH per nm²", "note": "It lies at whichever site of one amorphous patch its own search chose, so a difference from another member can be that of their sites.", "r²SCAN+rVV10": -0.99, "HSE06-D3(BJ)": -0.96, "rev-vdW-DF2": -0.97, "RPBE": -0.58, "ωB97M-V": -0.93}, {"member": "amorphous Ta₂O₅ with 4.7 OH per nm²", "note": "Its own record lists a doubt. Its largest rise ends at a product far above its lowest. It lies at whichever site of one amorphous patch its own search chose, so a difference from another member can be that of their sites.", "r²SCAN+rVV10": -0.74, "HSE06-D3(BJ)": -0.64, "rev-vdW-DF2": -0.62, "RPBE": -0.18, "ωB97M-V": -0.73}, {"member": "hydroxylated anatase TiO₂(001), with 4.7 terminal OH per nm²", "note": "Its own record lists a doubt. Its path starts with one bond already parted, for which no saddle was located.", "r²SCAN+rVV10": -0.65, "HSE06-D3(BJ)": -0.59, "rev-vdW-DF2": -0.57, "RPBE": -0.26, "ωB97M-V": -0.57}, {"member": "hydroxylated monoclinic HfO₂(-111), with 2.3 terminal OH and 2.3 bridging OH per nm²", "note": "Its own record lists a doubt.", "r²SCAN+rVV10": -1.3, "HSE06-D3(BJ)": -1.21, "rev-vdW-DF2": -1.13, "RPBE": -0.57, "ωB97M-V": -1.28}], "agreement": {"margin": 0.03, "all methods but RPBE": {"on_each_member's_sign": {"agree": 4, "disagree": 0}, "on_each_pair's_order": {"agree": 6, "disagree": 0}}, "all methods": {"on_each_member's_sign": {"agree": 4, "disagree": 0}, "on_each_pair's_order": {"agree": 4, "disagree": 1, "too_close_to_tell": 1}}, "HSE06-D3(BJ) against r²SCAN+rVV10": {"on_each_member's_sign": {"agree": 4, "disagree": 0}, "on_each_pair's_order": {"agree": 6, "disagree": 0}, "mean_difference": 0.07, "mean_absolute_difference_as_percent_of_the_mean_size": 7.6, "mean_absolute_difference_in_changes_between_members_as_percent_of_their_mean_size": 10.9}, "rev-vdW-DF2 against r²SCAN+rVV10": {"on_each_member's_sign": {"agree": 4, "disagree": 0}, "on_each_pair's_order": {"agree": 6, "disagree": 0}, "mean_difference": 0.0975, "mean_absolute_difference_as_percent_of_the_mean_size": 10.6, "mean_absolute_difference_in_changes_between_members_as_percent_of_their_mean_size": 22.3}, "ωB97M-V against r²SCAN+rVV10": {"on_each_member's_sign": {"agree": 4, "disagree": 0}, "on_each_pair's_order": {"agree": 6, "disagree": 0}, "mean_difference": 0.0425, "mean_absolute_difference_as_percent_of_the_mean_size": 4.6, "mean_absolute_difference_in_changes_between_members_as_percent_of_their_mean_size": 11.4}, "RPBE against r²SCAN+rVV10": {"on_each_member's_sign": {"agree": 4, "disagree": 0}, "on_each_pair's_order": {"agree": 4, "disagree": 1, "too_close_to_tell": 1}, "mean_difference": 0.523, "mean_absolute_difference_as_percent_of_the_mean_size": 56.8, "mean_absolute_difference_in_changes_between_members_as_percent_of_their_mean_size": 53.2}}}, {"quantity": "the reaction energy, in eV", "methods_and_checks": ["Plane-wave PAW DFT on slabs in the DFT code, with no zero-point terms. A learned potential proposed the structures, r²SCAN+rVV10 converged them, and any other method is a single point on those. This sort of step missed our check against measurements. Against 4 measured apparent activation energies, of silanes with silica's OH and of water with Al–CH₃, with zero-point terms added, r²SCAN+rVV10 was off by 0.27 eV on average (31% of their mean size), and too low in 2. On the same structures the error was 0.26 eV (30%) in HSE06-D3(BJ), 0.28 eV (33%) in rev-vdW-DF2, 0.48 eV (56%) in RPBE. Of 5 differences over 0.3 eV between those cases, r²SCAN+rVV10 had the right sign in 3, and was off by 0.45 eV (55%) on average. One reference was measured in supercritical CO₂, and one is our slope through two measured rates. No barrier of a metal precursor, or on a nitride, was checked. As a rough test of energies, one molecule's ligand exchanges in r²SCAN+rVV10 released this share of a whole cycle's measured heat, which includes the film's condensation: 72% for Al₂O₃. RPBE has no dispersion term, so can put a state that dispersion binds, as it does a large adsorbed molecule, far too high. The methods' agreement is therefore also counted without it."], "members": [{"member": "amorphous InGaZnO₄ with 6.9 OH per nm²", "note": "In RPBE another of its products lies lower. It lies at whichever site of one amorphous patch its own search chose, so a difference from another member can be that of their sites.", "r²SCAN+rVV10": 0.06, "HSE06-D3(BJ)": 0.06, "rev-vdW-DF2": 0.05, "RPBE": -0.44, "ωB97M-V": 0.08}, {"member": "amorphous Ta₂O₅ with 4.7 OH per nm²", "note": "Its own record lists a doubt. Its largest rise ends at a product far above its lowest. It lies at whichever site of one amorphous patch its own search chose, so a difference from another member can be that of their sites.", "r²SCAN+rVV10": 0.12, "HSE06-D3(BJ)": 0.16, "rev-vdW-DF2": 0.09, "RPBE": -0.4, "ωB97M-V": 0.15}, {"member": "hydroxylated anatase TiO₂(001), with 4.7 terminal OH per nm²", "note": "Its own record lists a doubt. In RPBE another of its products lies lower.", "r²SCAN+rVV10": -0.03, "HSE06-D3(BJ)": 0.12, "rev-vdW-DF2": 0.17, "RPBE": 0.27, "ωB97M-V": -0.06}, {"member": "hydroxylated monoclinic HfO₂(-111), with 2.3 terminal OH and 2.3 bridging OH per nm²", "note": "Its own record lists a doubt.", "r²SCAN+rVV10": 0.27, "HSE06-D3(BJ)": 0.32, "rev-vdW-DF2": 0.24, "RPBE": -0.41, "ωB97M-V": 0.32}], "agreement": {"margin": 0.03, "all methods but RPBE": {"on_each_member's_sign": {"agree": 3, "disagree": 1}, "on_each_pair's_order": {"agree": 4, "disagree": 2}}, "all methods": {"on_each_member's_sign": {"agree": 0, "disagree": 4}, "on_each_pair's_order": {"agree": 1, "disagree": 3, "too_close_to_tell": 2}}, "HSE06-D3(BJ) against r²SCAN+rVV10": {"on_each_member's_sign": {"agree": 3, "disagree": 0, "too_close_to_tell": 1}, "on_each_pair's_order": {"agree": 5, "disagree": 1}, "mean_difference": 0.06, "mean_absolute_difference_as_percent_of_the_mean_size": 50.0, "mean_absolute_difference_in_changes_between_members_as_percent_of_their_mean_size": 47.9}, "rev-vdW-DF2 against r²SCAN+rVV10": {"on_each_member's_sign": {"agree": 3, "disagree": 0, "too_close_to_tell": 1}, "on_each_pair's_order": {"agree": 4, "disagree": 2}, "mean_difference": 0.0325, "mean_absolute_difference_as_percent_of_the_mean_size": 56.2, "mean_absolute_difference_in_changes_between_members_as_percent_of_their_mean_size": 74.0}, "ωB97M-V against r²SCAN+rVV10": {"on_each_member's_sign": {"agree": 3, "disagree": 0, "too_close_to_tell": 1}, "on_each_pair's_order": {"agree": 6, "disagree": 0}, "mean_difference": 0.0175, "mean_absolute_difference_as_percent_of_the_mean_size": 27.1, "mean_absolute_difference_in_changes_between_members_as_percent_of_their_mean_size": 26.0}, "RPBE against r²SCAN+rVV10": {"on_each_member's_sign": {"agree": 0, "disagree": 3, "too_close_to_tell": 1}, "on_each_pair's_order": {"agree": 1, "disagree": 3, "too_close_to_tell": 2}, "mean_difference": -0.35, "mean_absolute_difference_as_percent_of_the_mean_size": 416.7, "mean_absolute_difference_in_changes_between_members_as_percent_of_their_mean_size": 308.3}}}]}